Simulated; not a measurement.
{"formula": "Tl2NbBr6", "space_group": "P2_1/c", "property": "magnetic ordering temperature, exchange couplings and magnons", "method": {"name": "r²SCAN+rVV10 fit to collinear orders' energies, with a classical Monte Carlo", "program": "The DFT code and UppASD 6.0.2", "known_error": "On insulators in our tests, it came within a quarter of the measured ordering temperature for 8 of 17, and was mostly too high."}, "notes": ["The couplings are from the energies of collinear orders, with the relaxed crystal held. 13 runs were made, in cells of up to 36 atoms. The k-meshes have 16 to 36 points.", "The Curie–Weiss temperature is much rougher than an ordering temperature, and can have the wrong sign where couplings compete.", "A coupling's neighbours are the number of such pairs that an atom of its first site has, on average.", "With the same couplings, quantum spins S would have mean-field and Curie–Weiss temperatures (S + 1)/S times as large as these classical ones.", "The values leave out spin–orbit coupling.", "The remaining notes are on the crystal's structure and ground state.", "Without a U, the gap in r²SCAN+rVV10 of a compound with moments on an open d shell can be several times too narrow.", "r²SCAN+rVV10 can choose the wrong magnetic order, or give one to a crystal that really has none."], "structure": {"cell": {"a": 7.153, "b": 7.178, "c": 12.821, "beta": 122.63}, "sites": [["Tl", "4e", 0.2724, 0.0453, 0.7569], ["Nb", "2a", 0, 0, 0], ["Br", "4e", 0.1943, -0.0054, 0.2397], ["Br", "4e", 0.2142, 0.7085, 0.0142], ["Br", "4e", 0.3169, 0.2041, 0.0212]], "relaxed_in": "r²SCAN+rVV10", "starting_structure": "a calculated one from the Alexandria database"}, "values": {"curie_temperature_K": 19, "mean_field_temperature_K": 27, "curie_weiss_temperature_K": 27, "model_keeps_the_order": true, "magnon_bandwidth_meV": 32, "spin_wave_stiffness_meV_Å2": 100, "exchange_stiffness_pJ_per_m": 0.14, "mean_spins_with_what_they_induce_μB": {"Nb": 1.0}, "chief_couplings": [{"pair": "Nb–Nb", "distance_Å": 7.15, "neighbours": 2, "J_meV": -0.49}, {"pair": "Nb–Nb", "distance_Å": 7.35, "neighbours": 4, "J_meV": 1.31}, {"pair": "Nb–Nb", "distance_Å": 7.46, "neighbours": 4, "J_meV": 0.68}]}, "ground_state": {"method": "r²SCAN+rVV10", "program": "dft", "energy_above_hull_meV_per_atom": 0, "magnetic_order": "ferromagnetic"}, "notes_on_the_results": {"notes": ["They are fitted to E = −Σ J e·e over pairs of unit vectors, so a positive J favours parallel spins. There are 4 couplings, out to 7.5 Å, which take in those of longer bonds. Of the couplings, 1 is too small to tell from none, and taken as none. The fit misses the energies by 0.05 meV per spin, where those energies span 8.0 meV per spin.", "All of one atom's couplings add up to: Nb +7.00 meV.", "In the model this order is stable against every small turn, so no spiral, canting or other order lies lower.", "The magnons are from linear spin-wave theory without anisotropy. Their stiffness is the geometric mean of three principal values that run from 40 to 240 meV Å²."]}, "run_times": {"this_property": ["r²SCAN+rVV10 single point, 13 runs (spin-polarised): from 19 s (18 atoms, 36 k-points) to 74 s (36 atoms, 18 k-points) on 16 vCPUs (Intel Xeon), summing to 8.9 min.", "UppASD, classical Heisenberg Monte Carlo temperature scan with the model's ground state and spin waves (2 spins and 10 couplings per cell, supercells of some thousands of spins): 17 s on 16 vCPUs (AMD EPYC).", "Together these used 2.5 vCPU-hours."]}}